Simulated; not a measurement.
{"title": "The residual resistivity of amorphous Cr3Si", "composition, at.%": {"Cr": 75.0, "Si": 25.0}, "the perfect crystal": "Cr3Si (A15), Pm-3n (223)", "series": ["The residual resistivity of amorphous Cr–Si", "The residual resistivity of Cr3Si (A15) as it loses its order", "The residual resistivity of amorphous silicides"], "method": "The Kubo–Greenwood formula, summed by our own script on the levels and velocities of plane-wave PAW DFT in VASP 6.6.1, in PBEsol, r²SCAN and LDA, all on structures that PBEsol relaxed at 400 eV on 2×2×2 k-points. Each method has one self-consistent run on each cell, on 8 other inequivalent k-points, at 400 eV, with a Gaussian smearing of 0.1 eV and the PBE PAW datasets Si and Cr_pv. The moments are collinear and began parallel, but were free to turn over, and no other magnetic order was tried. Each spin's resistivity is fitted alone, and the two are combined in parallel, as if no spin flipped. PBEsol comes first, since r²SCAN tends to overestimate metals' moments. Since weak moments are easily lost, each run's charge first settled without spin, and moments of 1.5 μB on each Cr then had 20 steps of plain mixing, before Pulay's. The atoms' relaxation lacked that care, and may have had smaller moments or none. The perfect crystal was run without spin, though r²SCAN gives it moments in some of our other runs. A periodic cell conducts perfectly by itself, so each one's conductivity, as a mean over directions, was summed with an added scattering rate η of 0.1 to 0.5 eV (a Lorentzian's half width), and fitted to 1/(ρ + aη) + cη. The result is the cells' mean ρ, and the extrapolation is our own. The atoms are at rest, so it leaves out phonons, as well as grain boundaries, surfaces, spin–orbit coupling and localisation beyond the cell.", "structures found by": "Three glasses of 140 atoms in a cube were quenched on the learned potential PET-MAD-XS, which has no spin, with every mass set to 40 u. Each random packing was held at 3200 K for 4 ps, cooled to 960 K at a fixed volume, in 20 ps, and then further at zero pressure. The learned potential PET-MAD relaxed its atoms, and PBEsol then relaxed those and its volume. That is a far faster quench than any real one, and a deposited film may be less dense, differently ordered, partly crystalline or of several phases.", "our tests": "We haven't tested the size of the glass's cell, or the speed of its quench.", "lab check": "This method missed its lab check on glasses. r²SCAN (or PBEsol, for one with moments) was off by a factor of 1.5 on average, where our limit for passing is 1.35, against the measured resistivities of 14 amorphous alloys of transition metals with Si, Al or N. It was too low for 12 of them, and sevenfold too low for the richest in Si. It also put two of Ti with Si in the wrong order, among three pairs that differ only in composition. All were of two elements, only one had N, and none had Cu, Ru, Rh, Ir, B, C, O or two transition metals.", "doubts": ["Its moments began parallel, and its electrons' spins never flip. Unaligned moments or spin–orbit coupling could raise the value. r²SCAN tends to overestimate metals' moments.", "Some of these results are doubtful; see the notes after them."], "what failed in a cell": ["In r²SCAN: Its electrons didn't converge."], "results": {"PBEsol": {"the residual resistivity, in µΩ·cm": 142, "the same from each cell alone, µΩ·cm": [142], "the same from η of 0.2 to 0.6 eV, µΩ·cm": 141, "the same for each spin alone, along the starting moments and against them, as a mean over the cells with spin, µΩ·cm": [290, 280], "states at the Fermi level, per eV and atom": 0.94, "the perfect crystal's states there": 0.67, "energy over the perfect crystal, eV per atom": 0.364, "mean and largest size of an atom's moment, μB": [0.01, 0.31], "each cell's net moment and the sum of its atoms' moments' sizes, μB": [[0.7, 1.9]]}, "r²SCAN": {"the residual resistivity, in µΩ·cm": 176, "the same from each cell alone, µΩ·cm": [176], "the same from η of 0.2 to 0.6 eV, µΩ·cm": 172, "the same for each spin alone, along the starting moments and against them, as a mean over the cells with spin, µΩ·cm": [360, 350], "states at the Fermi level, per eV and atom": 0.75, "energy over the perfect crystal, eV per atom": 0.355, "mean and largest size of an atom's moment, μB": [0.48, 2.44], "each cell's net moment and the sum of its atoms' moments' sizes, μB": [[15.6, 67.5]]}, "LDA": {"the residual resistivity, in µΩ·cm": 140, "the same from each cell alone, µΩ·cm": [140], "the same from η of 0.2 to 0.6 eV, µΩ·cm": 139, "the same for each spin alone, along the starting moments and against them, as a mean over the cells with spin, µΩ·cm": [280, 280], "states at the Fermi level, per eV and atom": 0.95, "the perfect crystal's states there": 0.67, "energy over the perfect crystal, eV per atom": 0.373, "mean and largest size of an atom's moment, μB": [0.0, 0.03], "each cell's net moment and the sum of its atoms' moments' sizes, μB": [[0.0, 0.1]]}}, "the methods' range, as % of their mean": 24, "the relaxed cells, in PBEsol": {"density, g/cm³": 6.59, "the perfect crystal's density, g/cm³": 6.9, "swelling over the perfect crystal with as many atoms, % by volume (unsure by 0.5 points or more)": 4.6, "shortest and typical distance from an atom of the first element to the nearest of the second, Å": {"Si–Si": [2.37, 2.51], "Si–Cr": [2.25, 2.34], "Cr–Cr": [2.18, 2.29]}}, "the first cell": {"vectors, Å": [[11.752, 0.0, 0.0], [0.0, 11.752, 0.0], [0.0, 0.0, 11.752]], "atoms, Å": [["Si", 8.2, 3.79, 11.59], ["Si", 0.81, 9.08, 3.89], ["Si", 0.74, 10.63, 8.97], ["Si", 2.9, 7.64, 3.08], ["Si", 1.81, 5.51, 6.88], ["Si", 3.06, 8.13, 11.18], ["Si", 1.01, 3.23, 11.13], ["Si", 1.67, 3.86, 3.18], ["Si", 10.14, 8.04, 6.77], ["Si", 3.42, 0.42, 1.35], ["Si", 5.34, 5.53, 4.81], ["Si", 4.75, 4.39, 1.06], ["Si", 2.99, 7.91, 7.07], ["Si", 7.69, 5.51, 5.35], ["Si", 2.3, 10.62, 7.0], ["Si", 8.88, 6.19, 11.35], ["Si", 10.34, 5.93, 3.14], ["Si", 6.69, 7.71, 3.7], ["Si", 6.64, 3.3, 8.51], ["Si", 0.1, 9.89, 1.2], ["Si", 8.54, 9.34, 3.23], ["Si", 4.47, 6.08, 11.13], ["Si", 10.51, 0.5, 5.57], ["Si", 4.37, 9.89, 10.01], ["Si", 7.65, 1.76, 3.09], ["Si", 6.55, 1.48, 10.14], ["Si", 9.22, 1.74, 7.67], ["Si", 6.69, 8.03, 7.59], ["Si", 1.26, 7.65, 1.28], ["Si", 0.88, 7.17, 8.76], ["Si", 8.88, 0.39, 11.31], ["Si", 5.9, 11.43, 1.94], ["Si", 3.21, 3.95, 7.99], ["Si", 8.95, 9.97, 10.19], ["Si", 4.49, 1.87, 4.99], ["Cr", 8.31, 11.54, 2.0], ["Cr", 0.92, 4.69, 9.1], ["Cr", 8.67, 7.28, 1.88], ["Cr", 2.74, 3.53, 5.45], ["Cr", 8.45, 1.82, 5.4], ["Cr", 11.04, 6.41, 0.68], ["Cr", 1.83, 7.2, 5.22], ["Cr", 7.83, 8.87, 5.57], ["Cr", 10.96, 3.7, 3.42], ["Cr", 8.7, 2.44, 9.82], ["Cr", 4.87, 2.22, 0.14], ["Cr", 6.35, 1.4, 6.87], ["Cr", 10.69, 8.26, 2.63], ["Cr", 10.79, 1.82, 11.38], ["Cr", 4.27, 3.87, 3.33], ["Cr", 4.67, 7.62, 9.04], ["Cr", 11.34, 6.06, 7.13], ["Cr", 5.09, 5.02, 8.94], ["Cr", 8.52, 11.42, 6.65], ["Cr", 6.88, 3.61, 1.86], ["Cr", 8.72, 7.69, 9.37], ["Cr", 10.23, 0.08, 9.12], ["Cr", 7.78, 11.69, 8.84], ["Cr", 2.68, 1.76, 3.29], ["Cr", 0.5, 4.81, 5.04], ["Cr", 6.71, 6.04, 0.66], ["Cr", 4.06, 5.84, 6.75], ["Cr", 2.97, 11.73, 9.0], ["Cr", 6.82, 10.68, 11.42], ["Cr", 10.09, 1.5, 3.46], ["Cr", 4.76, 0.21, 11.06], ["Cr", 8.96, 7.3, 4.49], ["Cr", 9.3, 9.9, 0.97], ["Cr", 9.08, 4.85, 1.62], ["Cr", 10.94, 8.91, 9.04], ["Cr", 3.01, 9.72, 4.74], ["Cr", 2.75, 2.91, 1.25], ["Cr", 10.91, 10.49, 7.16], ["Cr", 7.75, 8.3, 11.51], ["Cr", 10.65, 10.74, 3.26], ["Cr", 2.8, 1.49, 11.0], ["Cr", 5.02, 8.23, 5.72], ["Cr", 8.76, 3.78, 3.96], ["Cr", 6.69, 6.65, 9.94], ["Cr", 4.49, 2.29, 9.21], ["Cr", 6.47, 3.22, 4.63], ["Cr", 10.63, 6.27, 9.71], ["Cr", 0.59, 0.84, 7.36], ["Cr", 10.5, 4.29, 10.81], ["Cr", 7.05, 1.58, 0.68], ["Cr", 5.14, 1.93, 2.6], ["Cr", 11.34, 7.25, 4.85], ["Cr", 0.69, 8.41, 10.86], ["Cr", 10.05, 5.15, 5.57], ["Cr", 3.01, 5.53, 4.3], ["Cr", 7.0, 5.48, 3.07], ["Cr", 9.4, 2.46, 1.53], ["Cr", 0.71, 8.78, 6.58], ["Cr", 6.06, 9.99, 4.28], ["Cr", 4.06, 11.45, 3.55], ["Cr", 10.57, 2.9, 5.98], ["Cr", 8.67, 6.36, 7.48], ["Cr", 3.46, 1.57, 7.23], ["Cr", 0.96, 3.23, 7.01], ["Cr", 10.23, 9.64, 5.09], ["Cr", 5.44, 8.22, 11.54], ["Cr", 6.51, 10.45, 6.87], ["Cr", 2.23, 10.64, 11.06], ["Cr", 2.41, 9.79, 1.82], ["Cr", 6.76, 9.11, 1.63], ["Cr", 4.49, 11.36, 6.06], ["Cr", 4.34, 10.01, 0.73], ["Cr", 5.44, 11.7, 8.67], ["Cr", 1.96, 2.36, 9.03], ["Cr", 2.37, 9.01, 8.98], ["Cr", 10.22, 8.25, 11.45], ["Cr", 10.64, 0.28, 1.37], ["Cr", 6.38, 0.47, 4.68], ["Cr", 8.2, 5.0, 9.28], ["Cr", 0.92, 6.12, 2.98], ["Cr", 8.66, 9.49, 7.84], ["Cr", 11.09, 10.8, 10.97], ["Cr", 6.28, 5.74, 7.24], ["Cr", 2.44, 0.63, 5.3], ["Cr", 1.3, 11.5, 3.03], ["Cr", 0.62, 2.03, 4.66], ["Cr", 4.54, 9.61, 7.62], ["Cr", 2.98, 6.18, 9.11], ["Cr", 8.12, 3.73, 6.79], ["Cr", 8.44, 11.41, 4.35], ["Cr", 11.21, 2.53, 8.96], ["Cr", 5.17, 3.59, 6.62], ["Cr", 10.11, 4.27, 8.1], ["Cr", 5.0, 6.5, 2.31], ["Cr", 6.66, 9.39, 9.48], ["Cr", 1.32, 5.93, 11.17], ["Cr", 0.67, 11.0, 5.24], ["Cr", 6.06, 3.94, 10.79], ["Cr", 1.12, 0.42, 0.75], ["Cr", 0.71, 0.87, 10.09], ["Cr", 4.78, 8.93, 2.75], ["Cr", 0.37, 2.12, 2.02], ["Cr", 11.75, 4.27, 1.26], ["Cr", 3.28, 4.03, 10.63], ["Cr", 2.62, 5.42, 1.52]]}, "notes_on_the_results": {"doubts": ["It rests on only 1 of the three cells."]}, "run_times": ["melting and quenching, on the learned potential PET-MAD-XS, 3 runs (140 atoms): 1,184 to 1,213 s each on 4 vCPUs (AMD EPYC).", "relaxations with the learned potential PET-MAD, and not DFT, 4 runs (140 to 192 atoms): 22 to 34 s each on 4 vCPUs (AMD EPYC, Intel Xeon).", "PBEsol test for moments, in VASP, 4 runs (140 to 192 atoms): 1,427 to 3,208 s each on 32 vCPUs (AMD EPYC).", "PBEsol relaxation, in VASP, 9 runs (140 to 192 atoms): 1,530 to 7,747 s each on 32 vCPUs (AMD EPYC, Intel Xeon).", "r²SCAN single point with optical matrix elements, in VASP, 6 runs (140 to 192 atoms): 3,577 to 18,122 s each on 32 vCPUs (AMD EPYC, Intel Xeon).", "PBEsol single point with optical matrix elements, in VASP, 6 runs (140 to 192 atoms): 2,511 to 6,092 s each on 32 vCPUs (AMD EPYC).", "LDA single point with optical matrix elements, in VASP, 6 runs (140 to 192 atoms): 2,154 to 6,025 s each on 32 vCPUs (AMD EPYC, Intel Xeon)."]}